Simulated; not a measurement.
{"formula": "C14H10Li2O6", "space_group": "P2_1/c", "property": "band gap under pressure", "method": {"name": "r²SCAN+rVV10, from cells of slightly less and more volume with the shape and atoms relaxed, at 0 K", "program": "dft", "known_error": "In our tests of r²SCAN on nine mostly stiff crystals without moments, the gap's dE/d ln V was on average 1.0 eV from the measured one and its dE/dP 7 meV per GPa, though a soft crystal's error per GPa can be many times that."}, "notes": ["Its molecules, chains or layers are only weakly bound to one another, so the modulus, and any slope per GPa, is rough.", "The remaining notes are on the crystal's structure and ground state.", "The gap in r²SCAN+rVV10 is typically 20 to 30% too narrow, by our tests."], "values": {"gap_slope_with_pressure_meV_per_GPa": -140, "gap_slope_with_log_volume_eV": 2.91, "least_direct_gap_slope_with_log_volume_eV": 3.3, "hydrostatic_bulk_modulus_GPa": 20.8}, "structure": {"cell": {"a": 8.031, "b": 5.059, "c": 14.655, "beta": 95.41}, "sites": [["Li", "4e", 0.007, 0.0421, 0.091], ["H", "4e", 0.0126, 0.1022, 0.3369], ["H", "4e", 0.0761, 0.7283, 0.7433], ["H", "4e", 0.2297, 0.0767, 0.5972], ["H", "4e", 0.2855, 0.1697, 0.288], ["H", "4e", 0.4071, 0.7208, 0.1974], ["C", "4e", 0.2838, 0.6663, 0.8779], ["C", "4e", 0.3206, 0.0295, 0.9959], ["C", "4e", 0.3635, 0.1069, 0.6053], ["C", "4e", 0.3644, 0.0362, 0.331], ["C", "4e", 0.3886, 0.6625, 0.4372], ["C", "4e", 0.4351, 0.1953, 0.0567], ["C", "4e", 0.4647, 0.5639, 0.161], ["O", "4e", 0.0537, 0.7365, 0.6767], ["O", "4e", 0.1226, 0.6878, 0.8645], ["O", "4e", 0.1663, 0.0596, 0.9991]], "relaxed_in": "r²SCAN+rVV10", "starting_structure": "a measured one from the Crystallography Open Database"}, "ground_state": {"method": "r²SCAN+rVV10", "program": "dft", "energy_above_hull_meV_per_atom": 166, "band_gap_eV": 1.23, "magnetic_order": "none"}, "notes_on_the_results": {"notes": ["With 2% less and more volume (steps of 0.02 in ln V), and the shape and atoms relaxed, the pressure changes by +0.44 and −0.39 GPa, which is a bulk modulus of 20.8 GPa. Each 1% of volume changes a by 0.13%, b by 0.63% and c by 0.25%, and the angles too.", "The r²SCAN+rVV10 gap changes by −61 meV when squeezed and by +56 meV when stretched, so dE/d ln V is 2.91 eV and dE/dP is −140.1 meV per GPa.", "The least direct gap changes by −69 meV when squeezed and by +63 meV when stretched, so its dE/d ln V is 3.30 eV and its dE/dP is −158.4 meV per GPa."]}, "run_times": {"this_property": ["r²SCAN+rVV10 relaxation in a fixed cell, 9 runs (64 atoms, 72 k-points): from 22 s (1 step) to 57 s (7 steps) on 16 vCPUs (AMD EPYC), summing to 5.7 min.", "r²SCAN+rVV10 single point with band energies, 3 runs (64 atoms, 18 k-points, bands at 36 k-points): 15 to 20 s each on 16 vCPUs (AMD EPYC), summing to 52 s.", "Together these used 1.7 vCPU-hours."]}}